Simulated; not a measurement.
{"series": "elimination from an adsorbed fragment, as the face changes (reaction: GeCl₃* + H* → GeCl₂* + HCl(g); crystal: Si; cover of the other sites: H)", "what_changes": "the face", "about": "These values are gathered from the members' own records, and the series may have further members that aren't given here. A pair of members is compared in the methods that have both. The methods disagree on it if two put it in opposite orders, each by more than any stated margin, and it's otherwise too close to tell if one is within that margin. Signs are counted likewise. A percentage is null where the mean size is within the margin. Agreement between methods doesn't show that they're right.", "quantities": [{"quantity": "the barrier from the lowest earlier minimum on the surface to the saddle, in eV", "methods_and_checks": ["Plane-wave PAW DFT on slabs in VASP 6.6.1, with no zero-point terms. A learned potential proposed the structures, r²SCAN+rVV10 converged them, and any other method is a single point on those. This sort of step hasn't been checked against measurements. Where 17 of our saddles' energies from the gas were set against experiments, mostly for small molecules on silicon and metals, r²SCAN+rVV10 was off by 0.38 eV on average (70% of their mean size), and too low in 16. On the same structures the error was 0.30 eV (55%) in rev-vdW-DF2, 0.28 eV (51%) in RPBE. These checks, and any counts of repeated searches, are from calculations in our DFT code, another code. On our DFT code's structures for 81 cases, VASP's barriers and energies differed from that code's by a mean 0.016 eV in r²SCAN+rVV10 (1.4% of their mean size), by 0.009 eV or less in HSE06-D3(BJ) and RPBE (under 1%), and by 0.031 eV in rev-vdW-DF2 (3%). In the 38 quickest of 64 cases that were repeated whole, r²SCAN+rVV10's values differed by a median 0.013 eV (1%). But three of those searches ended with another path or site, and had values up to fourfold, or 1.5 eV, apart. RPBE has no dispersion term, so can put a state that dispersion binds, as it does a large adsorbed molecule, far too high. The methods' agreement is therefore also counted without it. A value “on a cluster” is a hybrid's on the slab, corrected to the named method on a cluster that is cut from it, and so isn't independent of that hybrid's."], "members": [{"member": "(001)-2×1, at the two atoms of one dimer (Si–GeCl₃ and Si–H)", "note": "Its own record lists a doubt. Its largest rise ends at a product far above its lowest. Its saddle is very loose, or another motion's.", "r²SCAN+rVV10": 2.84, "CCSD(T) on a cluster": 3.04, "HSE06-D3(BJ)": 2.74, "rev-vdW-DF2": 2.44, "RPBE": 2.34, "ωB97M-V on a cluster": 2.94}, {"member": "(110), at two bonded surface atoms (Si–GeCl₃ and Si–H)", "note": "Its own record lists a doubt. Its saddle is very loose, or another motion's.", "r²SCAN+rVV10": 2.48, "CCSD(T) on a cluster": 2.66, "HSE06-D3(BJ)": 2.38, "rev-vdW-DF2": 2.18, "RPBE": 2.05, "ωB97M-V on a cluster": 2.62}], "agreement": {"margin": 0.03, "all methods but CCSD(T) on a cluster and RPBE and ωB97M-V on a cluster": {"on_each_member's_sign": {"agree": 2, "disagree": 0}, "on_each_pair's_order": {"agree": 1, "disagree": 0}}, "all methods": {"on_each_member's_sign": {"agree": 2, "disagree": 0}, "on_each_pair's_order": {"agree": 1, "disagree": 0}}, "HSE06-D3(BJ) against r²SCAN+rVV10": {"on_each_member's_sign": {"agree": 2, "disagree": 0}, "on_each_pair's_order": {"agree": 1, "disagree": 0}, "mean_difference": -0.1, "mean_absolute_difference_as_percent_of_the_mean_size": 3.8, "mean_absolute_difference_in_changes_between_members_as_percent_of_their_mean_size": 0.0}, "rev-vdW-DF2 against r²SCAN+rVV10": {"on_each_member's_sign": {"agree": 2, "disagree": 0}, "on_each_pair's_order": {"agree": 1, "disagree": 0}, "mean_difference": -0.35, "mean_absolute_difference_as_percent_of_the_mean_size": 13.2, "mean_absolute_difference_in_changes_between_members_as_percent_of_their_mean_size": 27.8}, "CCSD(T) on a cluster against r²SCAN+rVV10": {"on_each_member's_sign": {"agree": 2, "disagree": 0}, "on_each_pair's_order": {"agree": 1, "disagree": 0}, "mean_difference": 0.19, "mean_absolute_difference_as_percent_of_the_mean_size": 7.1, "mean_absolute_difference_in_changes_between_members_as_percent_of_their_mean_size": 5.6}, "RPBE against r²SCAN+rVV10": {"on_each_member's_sign": {"agree": 2, "disagree": 0}, "on_each_pair's_order": {"agree": 1, "disagree": 0}, "mean_difference": -0.465, "mean_absolute_difference_as_percent_of_the_mean_size": 17.5, "mean_absolute_difference_in_changes_between_members_as_percent_of_their_mean_size": 19.4}, "ωB97M-V on a cluster against r²SCAN+rVV10": {"on_each_member's_sign": {"agree": 2, "disagree": 0}, "on_each_pair's_order": {"agree": 1, "disagree": 0}, "mean_difference": 0.12, "mean_absolute_difference_as_percent_of_the_mean_size": 4.5, "mean_absolute_difference_in_changes_between_members_as_percent_of_their_mean_size": 11.1}}}, {"quantity": "the largest rise on the whole way from the reactants to the products, any desorption included, in eV", "methods_and_checks": ["Plane-wave PAW DFT on slabs in VASP 6.6.1, with no zero-point terms. A learned potential proposed the structures, r²SCAN+rVV10 converged them, and any other method is a single point on those. This sort of step hasn't been checked against measurements. Where 17 of our saddles' energies from the gas were set against experiments, mostly for small molecules on silicon and metals, r²SCAN+rVV10 was off by 0.38 eV on average (70% of their mean size), and too low in 16. On the same structures the error was 0.30 eV (55%) in rev-vdW-DF2, 0.28 eV (51%) in RPBE. These checks, and any counts of repeated searches, are from calculations in our DFT code, another code. On our DFT code's structures for 81 cases, VASP's barriers and energies differed from that code's by a mean 0.016 eV in r²SCAN+rVV10 (1.4% of their mean size), by 0.009 eV or less in HSE06-D3(BJ) and RPBE (under 1%), and by 0.031 eV in rev-vdW-DF2 (3%). In the 38 quickest of 64 cases that were repeated whole, r²SCAN+rVV10's values differed by a median 0.013 eV (1%). But three of those searches ended with another path or site, and had values up to fourfold, or 1.5 eV, apart. RPBE has no dispersion term, so can put a state that dispersion binds, as it does a large adsorbed molecule, far too high. The methods' agreement is therefore also counted without it. A value “on a cluster” is a hybrid's on the slab, corrected to the named method on a cluster that is cut from it, and so isn't independent of that hybrid's."], "members": [{"member": "(001)-2×1, at the two atoms of one dimer (Si–GeCl₃ and Si–H)", "note": "Its own record lists a doubt. Its largest rise ends at a product far above its lowest.", "r²SCAN+rVV10": 3.15, "CCSD(T) on a cluster": 3.25, "HSE06-D3(BJ)": 3.09, "rev-vdW-DF2": 2.75, "RPBE": 2.51, "ωB97M-V on a cluster": 3.16}, {"member": "(110), at two bonded surface atoms (Si–GeCl₃ and Si–H)", "note": "Its own record lists a doubt. Its saddle is very loose, or another motion's.", "r²SCAN+rVV10": 2.48, "CCSD(T) on a cluster": 2.66, "HSE06-D3(BJ)": 2.38, "rev-vdW-DF2": 2.18, "RPBE": 2.05, "ωB97M-V on a cluster": 2.62}], "agreement": {"margin": 0.03, "all methods but CCSD(T) on a cluster and RPBE and ωB97M-V on a cluster": {"on_each_member's_sign": {"agree": 2, "disagree": 0}, "on_each_pair's_order": {"agree": 1, "disagree": 0}}, "all methods": {"on_each_member's_sign": {"agree": 2, "disagree": 0}, "on_each_pair's_order": {"agree": 1, "disagree": 0}}, "HSE06-D3(BJ) against r²SCAN+rVV10": {"on_each_member's_sign": {"agree": 2, "disagree": 0}, "on_each_pair's_order": {"agree": 1, "disagree": 0}, "mean_difference": -0.08, "mean_absolute_difference_as_percent_of_the_mean_size": 2.8, "mean_absolute_difference_in_changes_between_members_as_percent_of_their_mean_size": 6.0}, "rev-vdW-DF2 against r²SCAN+rVV10": {"on_each_member's_sign": {"agree": 2, "disagree": 0}, "on_each_pair's_order": {"agree": 1, "disagree": 0}, "mean_difference": -0.35, "mean_absolute_difference_as_percent_of_the_mean_size": 12.4, "mean_absolute_difference_in_changes_between_members_as_percent_of_their_mean_size": 14.9}, "CCSD(T) on a cluster against r²SCAN+rVV10": {"on_each_member's_sign": {"agree": 2, "disagree": 0}, "on_each_pair's_order": {"agree": 1, "disagree": 0}, "mean_difference": 0.14, "mean_absolute_difference_as_percent_of_the_mean_size": 5.0, "mean_absolute_difference_in_changes_between_members_as_percent_of_their_mean_size": 11.9}, "RPBE against r²SCAN+rVV10": {"on_each_member's_sign": {"agree": 2, "disagree": 0}, "on_each_pair's_order": {"agree": 1, "disagree": 0}, "mean_difference": -0.535, "mean_absolute_difference_as_percent_of_the_mean_size": 19.0, "mean_absolute_difference_in_changes_between_members_as_percent_of_their_mean_size": 31.3}, "ωB97M-V on a cluster against r²SCAN+rVV10": {"on_each_member's_sign": {"agree": 2, "disagree": 0}, "on_each_pair's_order": {"agree": 1, "disagree": 0}, "mean_difference": 0.075, "mean_absolute_difference_as_percent_of_the_mean_size": 2.7, "mean_absolute_difference_in_changes_between_members_as_percent_of_their_mean_size": 19.4}}}, {"quantity": "the reaction energy, in eV", "methods_and_checks": ["Plane-wave PAW DFT on slabs in VASP 6.6.1, with no zero-point terms. A learned potential proposed the structures, r²SCAN+rVV10 converged them, and any other method is a single point on those. This sort of step hasn't been checked against measurements. Where 17 of our saddles' energies from the gas were set against experiments, mostly for small molecules on silicon and metals, r²SCAN+rVV10 was off by 0.38 eV on average (70% of their mean size), and too low in 16. On the same structures the error was 0.30 eV (55%) in rev-vdW-DF2, 0.28 eV (51%) in RPBE. These checks, and any counts of repeated searches, are from calculations in our DFT code, another code. On our DFT code's structures for 81 cases, VASP's barriers and energies differed from that code's by a mean 0.016 eV in r²SCAN+rVV10 (1.4% of their mean size), by 0.009 eV or less in HSE06-D3(BJ) and RPBE (under 1%), and by 0.031 eV in rev-vdW-DF2 (3%). In the 38 quickest of 64 cases that were repeated whole, r²SCAN+rVV10's values differed by a median 0.013 eV (1%). But three of those searches ended with another path or site, and had values up to fourfold, or 1.5 eV, apart. RPBE has no dispersion term, so can put a state that dispersion binds, as it does a large adsorbed molecule, far too high. The methods' agreement is therefore also counted without it. A value “on a cluster” is a hybrid's on the slab, corrected to the named method on a cluster that is cut from it, and so isn't independent of that hybrid's."], "members": [{"member": "(001)-2×1, at the two atoms of one dimer (Si–GeCl₃ and Si–H)", "note": "Its own record lists a doubt. Its largest rise ends at a product far above its lowest.", "r²SCAN+rVV10": 2.08, "HSE06-D3(BJ)": 2.12, "rev-vdW-DF2": 1.95, "RPBE": 1.47}, {"member": "(110), at two bonded surface atoms (Si–GeCl₃ and Si–H)", "note": "Its own record lists a doubt.", "r²SCAN+rVV10": 2.19, "CCSD(T) on a cluster": 2.26, "HSE06-D3(BJ)": 2.2, "rev-vdW-DF2": 2.06, "RPBE": 1.58, "ωB97M-V on a cluster": 2.35}], "agreement": {"margin": 0.03, "all methods but RPBE and CCSD(T) on a cluster and ωB97M-V on a cluster": {"on_each_member's_sign": {"agree": 2, "disagree": 0}, "on_each_pair's_order": {"agree": 1, "disagree": 0}}, "all methods": {"on_each_member's_sign": {"agree": 2, "disagree": 0}, "on_each_pair's_order": {"agree": 1, "disagree": 0}}, "HSE06-D3(BJ) against r²SCAN+rVV10": {"on_each_member's_sign": {"agree": 2, "disagree": 0}, "on_each_pair's_order": {"agree": 1, "disagree": 0}, "mean_difference": 0.025, "mean_absolute_difference_as_percent_of_the_mean_size": 1.2, "mean_absolute_difference_in_changes_between_members_as_percent_of_their_mean_size": 27.3}, "rev-vdW-DF2 against r²SCAN+rVV10": {"on_each_member's_sign": {"agree": 2, "disagree": 0}, "on_each_pair's_order": {"agree": 1, "disagree": 0}, "mean_difference": -0.13, "mean_absolute_difference_as_percent_of_the_mean_size": 6.1, "mean_absolute_difference_in_changes_between_members_as_percent_of_their_mean_size": 0.0}, "RPBE against r²SCAN+rVV10": {"on_each_member's_sign": {"agree": 2, "disagree": 0}, "on_each_pair's_order": {"agree": 1, "disagree": 0}, "mean_difference": -0.61, "mean_absolute_difference_as_percent_of_the_mean_size": 28.6, "mean_absolute_difference_in_changes_between_members_as_percent_of_their_mean_size": 0.0}}}]}